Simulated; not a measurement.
{"formula": "CsRb2UCl6", "space_group": "P2_1/c", "property": "refractive index and optical absorption", "method": {"name": "r²SCAN+U by independent particles, moved to HSE06's gap, without excitons, local fields, phonons or spin–orbit coupling", "program": "dft", "known_error": "We have no test on magnets, and in our tests on 54 other crystals with direct gaps over 1.2 eV, it missed the refractive index measured below the gap by 3% on average."}, "notes": ["In a magnet one shift for all transitions is crude, and those within an ion's own shell, which colour many such crystals, are missing. With uranium, spin–orbit coupling could lower the edge by anything from almost nothing to about 1.2 eV, and no value from this spectrum is corrected for that. If p, d or f levels of uranium form a band edge, spin–orbit coupling mixes them, which can brighten a weak or forbidden transition, though not one that parity forbids, and can shrink the spread between polarisations. r²SCAN+U misplaces the f levels of uranium, so the transitions from or to them are unreliable.", "Spin–orbit coupling, which is left out, splits a partly filled f shell, and may change the gap and this spectrum markedly.", "The onsets share the error of HSE06's gap. We have no test on such magnets, and in our tests on four magnetic dioxides of actinides HSE06 missed the measured gap by 0.3 eV on average.", "The remaining notes are on the crystal's structure and ground state.", "The ground state's moments on uranium are the spins alone, without the orbital moments that spin–orbit coupling brings. The real moments on uranium, and their order, may be quite different, or they may vanish.", "In our tests on UO₂, CeO₂ and CeF₃, the gap in r²SCAN+U was about 1 to 3 eV too narrow (against the measured gaps in Chen and Kaltsoyannis, J. Phys. Chem. C 126, 11426, 2022; Lukens et al., Chemical Science, 2023; and Itoh et al., Journal of Luminescence, 2009).", "With spin–orbit coupling a gap in r²SCAN+U is usually too narrow, so it needn't be nearer the real one than the gap without.", "r²SCAN+U can choose the wrong magnetic order, or give one to a crystal that really has none."], "caution": "The crystal's structure or ground state is in some doubt; see the notes after the results.", "structure": {"cell": {"a": 7.883, "b": 8.578, "c": 13.21, "beta": 122.69}, "sites": [["Cs", "2a", 0, 0, 0], ["Rb", "4e", 0.2059, 0.0668, 0.7316], ["U", "2d", 0.5, 0, 0.5], ["Cl", "4e", 0.1657, 0.1652, 0.4558], ["Cl", "4e", 0.2465, 0.7407, 0.4009], ["Cl", "4e", 0.4216, 0.0897, 0.2769]], "relaxed_in": "r²SCAN+U (U = 1 eV on uranium)", "starting_structure": "a calculated one from the Alexandria database"}, "values": {"refractive_index_at_long_wavelengths": 1.62, "electronic_permittivity": 2.64, "refractive_index_at_589_nm": 1.66, "refractive_index_at_589_nm_by_polarisation": {"at 22° from c": 1.65, "along b": 1.66, "at 11° from a": 1.66}, "birefringence_at_long_wavelengths": 0.01, "birefringence_at_589_nm": 0.012, "abbe_number": 20, "onset_of_direct_absorption_at_1_per_μm_eV": 3.28, "onset_above_band_gap_eV": 0.4, "onset_of_direct_absorption_at_10_per_μm_eV": 3.35, "direct_absorption_at_589_nm_per_μm": 0, "efficiency_of_an_ideal_solar_cell_0.5_μm_thick_by_direct_absorption_percent": 2.0}, "ground_state": {"method": "r²SCAN+U", "program": "dft", "energy_above_hull_meV_per_atom": 27, "magnetic_order": "ferromagnetic", "kind_of_order_is_decided_in_this_method": false}, "notes_on_the_results": {"notes": ["Every transition is moved up by 0.47 eV, which makes the least direct gap 2.88 eV, as in HSE06. That is also its band gap.", "The transition across r²SCAN+U's least direct gap, at Γ, is forbidden or nearly so: its Kane energy 2|p|²/m is under 0.01 eV. No transition at that point up to 3.0 eV higher has a mean Kane energy of 1 eV.", "Direct absorption that is under 1 per μm, but can still matter in a thick piece, begins at the least direct gap of 2.88 eV.", "Some polarisation reaches 1 per μm at 3.19 eV, and at 3.30 eV all of them do, a spread of 0.11 eV. The first polarisation lies at 27° from c and the last along b, 90° apart. In between, the strongest absorption falls back to 0.82 per μm, at 3.25 eV.", "Up to 10 eV, the mean ε₂, smoothed by 0.1 eV, has peaks of 1.3 at 3.4 eV, 2.8 at 7.8 eV and 2.9 at 9.4 eV.", "Sunlight (AM1.5G) offers 2.5 mA/cm² above the band gap of 2.88 eV, of which a film 500 nm thick on a mirror, with no reflection at its front, absorbs 0.8. With only the radiative loss of a perfect absorber with that gap, a film's efficiency would be 2.0%.", "The remaining notes are on the crystal's structure and ground state.", "The magnetic order is undecided, since the lowest states are too close to rank with confidence. The spins lie 7.9 Å or more apart and hardly couple, so they would be paramagnetic at all but the lowest temperatures."]}, "run_times": {"this_property": ["HSE06 single point with band energies, 2 runs (20 atoms, 12 k-points, bands at 8 k-points, spin-polarised): 9.1 to 9.8 min each on 32 vCPUs (Intel Xeon).", "PBEsol+U single point, 2 runs (20 atoms, 4 k-points, spin-polarised): 24 s to 5.3 min each on 4 vCPUs (Intel Xeon).", "PBEsol+U search for the lowest filling of the orbitals (20 atoms, 4 k-points, spin-polarised, light settings): 3.9 min on 4 vCPUs (Intel Xeon).", "r²SCAN+U single point with independent-particle optics, 2 runs (20 atoms, 60 k-points, spin-polarised): 3.2 min (1 k-point for the optics, 66 empty bands) and 29 min (150 empty bands, k·p interpolation between the k-points) on 16 vCPUs.", "Together these used 19 vCPU-hours."]}}